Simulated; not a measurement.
{"formula": "CoSb(PO4)2", "space_group": "P-1", "property": "magnetic ground state among collinear orders", "method": {"name": "r²SCAN+U (U = 2.3 eV on Co)", "program": "dft", "known_error": "On oxides and halides with a U in our tests, it told rightly whether a magnet has a net moment or is an antiferromagnet in 158 of 184, missed measured ordered moments by 0.3 μB on average, and gave an order to 10 of 11 that really have none. Its competing phases and elements may have used any of our builds. Put on one zero, their energies agreed within 0.13 meV per atom in nine of ten, but about one magnetic run in fifty ended in another state."}, "notes": ["The moments are spins alone, and a site's is that within a sphere whose radius is about 0.4 of its atom's shortest bond.", "A label such as Co2 counts that element's sites, in the structure's order.", "The values with spin–orbit coupling rest on a further run, with no atom moved and the spins started along c. All the others leave it out.", "In our tests on oxides, the gap in r²SCAN with a U missed measured ones by 0.5 eV on average, and was about as often too wide as too narrow."], "caution": "Some of these results are doubtful; see the notes after them.", "structure": {"cell": {"a": 4.863, "b": 9.872, "c": 12.564, "alpha": 89.55, "beta": 89.64, "gamma": 82.7}, "sites": [["Co", "2i", 0.1049, 0.2788, 0.1723], ["Co", "2i", 0.154, 0.2944, 0.615], ["Sb", "2i", 0.2778, 0.8239, 0.6055], ["Sb", "2i", 0.4382, 0.7942, 0.1251], ["P", "2i", 0.0964, 0.3953, 0.8689], ["P", "2i", 0.1872, 0.3964, 0.3816], ["P", "2i", 0.2767, 0.9205, 0.3577], ["P", "2i", 0.3546, 0.9102, 0.8888], ["O", "2i", 0.094, 0.5456, 0.8681], ["O", "2i", 0.108, 0.6536, 0.6201], ["O", "2i", 0.131, 0.8296, 0.4364], ["O", "2i", 0.1403, 0.55, 0.3769], ["O", "2i", 0.15, 0.0691, 0.3687], ["O", "2i", 0.1955, 0.8426, 0.8052], ["O", "2i", 0.2004, 0.6436, 0.1265], ["O", "2i", 0.2068, 0.8696, 0.2423], ["O", "2i", 0.2337, 0.8711, 0.0008], ["O", "2i", 0.2748, 0.3182, 0.7744], ["O", "2i", 0.2832, 0.3265, 0.9611], ["O", "2i", 0.2974, 0.0692, 0.8756], ["O", "2i", 0.3371, 0.1257, 0.1131], ["O", "2i", 0.3503, 0.3318, 0.2854], ["O", "2i", 0.3503, 0.3352, 0.4798], ["O", "2i", 0.414, 0.1019, 0.6258]], "relaxed_in": "r²SCAN+U (U = 2.3 eV on Co)", "starting_structure": "a calculated one from the Materials Project"}, "values": {"magnetic_order": "ferrimagnetic", "kind_of_order_is_decided_in_this_method": false, "net_moment_μB_per_formula_unit": 0.0, "site_moments_μB": {"Co2": 2.57, "Co1": -2.52, "O4": 0.03, "O14": -0.03, "O13": -0.03}, "with_spin_orbit": {"sizes_of_spin_moments_μB": {"Co": 2.55}}, "without_it_on_the_same_k_points": {"sizes_of_spin_moments_μB": {"Co": 2.55}}, "list_of_orders": [{"order": "spins opposed in none of the Co2–Co2 pairs at 4.86 Å, all of the Co1–Co2 pairs at 5.03 Å, all of the Co2–Co2 pairs at 5.04 Å, none of the Co1–Co1 pairs at 6.12 Å and none of the Co1–Co2 pairs at 6.50 Å", "energy_meV_per_magnetic_atom": -42}, {"order": "spins opposed in none of the Co2–Co2 pairs at 4.86 Å, none of the Co1–Co2 pairs at 5.03 Å, none of the Co2–Co2 pairs at 5.04 Å, all of the Co1–Co1 pairs at 6.12 Å and all of the Co1–Co2 pairs at 6.50 Å", "energy_meV_per_magnetic_atom": -41}, {"order": "spins opposed in all of the Co2–Co2 pairs at 4.86 Å, all of the Co1–Co2 pairs at 5.03 Å, none of the Co2–Co2 pairs at 5.04 Å, none of the Co1–Co1 pairs at 6.12 Å and none of the Co1–Co2 pairs at 6.50 Å", "energy_meV_per_magnetic_atom": -1.7}, {"order": "parallel spins", "energy_meV_per_magnetic_atom": 0}, {"order": "the ground state's order (spins opposed in none of the Co2–Co2 pairs at 4.86 Å, all of the Co1–Co2 pairs at 5.03 Å, none of the Co2–Co2 pairs at 5.04 Å, none of the Co1–Co1 pairs at 6.12 Å and all of the Co1–Co2 pairs at 6.50 Å)", "energy_meV_per_magnetic_atom": 40}]}, "ground_state": {"method": "r²SCAN+U", "program": "dft", "energy_above_hull_meV_per_atom": 60}, "notes_on_the_results": {"notes": ["The lowest orders lie so close that the rougher and the final runs rank them differently, so the kind of order isn't decided.", "By their coarse meshes of k-points, the list's energies can be several meV off.", "The crystal's relaxation began in space group P1 with 48 atoms in the primitive cell, and ended within 0.03 Å of the higher symmetry of space group P-1.", "Spins are parallel out to 4.86 Å, and opposed in all of the Co1–Co2 pairs at 5.03 Å and in none of the Co2–Co2 pairs at 5.04 Å.", "This is the lowest state found from 35 collinear starts. The list's distances and energies, per Co, are from rougher runs with fewer k-points, on the structure relaxed from parallel spins. With the two compared states relaxed and with the full k-points, this state lies 1.7 meV per Co below parallel spins. The order that is lowest in the list ends 0.7 meV per Co above this one. The list leaves out further states, from −1.7 up.", "The list's differences are far larger than the final runs', so its states probably have other fillings of the orbitals, and those differences aren't couplings of the spins.", "The electrons with a U may settle in several states, and this is the lowest that a search found in this cell."]}}